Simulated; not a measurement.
{"formula": "CoCrO4", "space_group": "I4_1md", "property": "relaxed structure and formation energy", "method": {"name": "r²SCAN+U (U = 2.3 eV on Co and 1 eV on Cr)", "program": "dft", "known_error": "On oxides and halides with a U in our tests, it missed measured formation enthalpies by 0.03 eV per atom and volumes by 1% on average. Its competing phases and elements may have used any of our builds. Put on one zero, their energies agreed within 0.13 meV per atom in nine of ten, but about one magnetic run in fifty ended in another state."}, "notes": ["A learned potential took the relaxation's first steps, and DFT finished it. No distortion of lower symmetry was looked for, except any that an order of spins or orbitals brings, so the crystal may be unstable against one.", "The hull is built from a list of measured and predicted phases of these elements, in the same method. Most of those were relaxed by a learned potential and then loosely by DFT, which in a few left the potential's cell as it was.", "The energies of the metals with a U, and of O₂, F₂ and Cl₂, each have a shift that is fitted to measured formation enthalpies.", "The states at the Fermi level are averaged over about 0.1 eV.", "A label such as O1 counts that element's sites, in the structure's order.", "The formation energy is relative to Co's fitted energy, Cr's fitted energy and O₂'s fitted energy.", "r²SCAN+U can choose the wrong magnetic order, or give one to a crystal that really has none."], "caution": "Some of these results are doubtful; see the notes after them.", "values": {"formation_energy_eV_per_atom": -1.478, "energy_above_hull_meV_per_atom": 109, "band_gap_eV": 0.0, "states_at_fermi_level_per_eV_per_atom": 0.22, "unenhanced_sommerfeld_coefficient_mJ_per_K2_per_mol_of_atoms": 0.51, "density_g_per_cm3": 5.37, "volume_Å3_per_atom": 9.01, "magnetic_order": "ferromagnetic", "kind_of_order_is_decided_in_this_method": true, "net_moment_μB_per_formula_unit": 1.0, "dimensions_of_bonding": 3, "is_polar": true, "nearest_neighbours_Å": {"Co–O": 1.86, "Cr–O": 1.87}, "neighbours": {"Co": "6 O (4 at 1.86 and 2 at 1.88 Å) [CoO₆ octahedron, angles 80 to 100°]", "Cr": "6 O (4 at 1.87 and 2 at 1.88 Å) [CrO₆ octahedron, angles 79 to 100°]", "O1": "2 Co at 1.86 and 1.88 Å and 1 Cr at 1.87 Å", "O2": "1 Co at 1.86 Å and 2 Cr at 1.87 and 1.88 Å"}, "shortest_distances_of_other_pairs_Å": {"Co–Cr": 2.86, "Co–Co": 3.39, "Cr–Cr": 3.39}, "lowest_mixture_of_other_formulas": [{"formula": "Cr5O12", "space_group": "Pbcn", "share_of_atoms": 0.567, "formation_energy_eV_per_atom": -1.84, "structure_is_from": "the Materials Project"}, {"formula": "Co3O4", "space_group": "Fd-3m", "share_of_atoms": 0.389, "formation_energy_eV_per_atom": -1.309, "structure_is_from": "the Materials Project"}, {"formula": "O2", "share_of_atoms": 0.044}], "energy_above_that_mixture_meV_per_atom": 74}, "measured": ["Measured on CoCrO4 (phase not stated): density 4 g/cm³ (298 K).", "Measured on CrCoO4 (Cmcm): volume 11.92 Å³/atom (diffraction)."], "structure": {"cell": {"a": 6.144, "c": 5.728}, "sites": [["Co", "4a", 0, 0, 0], ["Cr", "4a", 0, 0, 0.5008], ["O", "8b", 0, 0.3031, -0.0007], ["O", "8b", 0, 0.3043, 0.498]], "relaxed_in": "r²SCAN+U (U = 2.3 eV on Co and 1 eV on Cr)", "before_relaxation": {"source": "a calculated one from the Alexandria database", "space_group": "I4_1md", "cell": {"a": 6.206, "c": 5.86}, "sites": [["Co", "4a", 0, 0, 0], ["Cr", "4a", 0, 0, 0.4954], ["O", "8b", 0, 0.3012, 0.0011], ["O", "8b", 0, 0.3043, 0.4921]]}}, "notes_on_the_results": {"notes": ["Through its 6 O, Co shares edges with 2 Cr, and corners with 4 Co (Co–O–Co 130°) and 4 Cr. Through its 6 O, Cr shares edges with 2 Co, and corners with 4 Co and 4 Cr (Cr–O–Cr 129°).", "The crystal lies 109 meV per atom above another structure of this formula, a measured one (COD 1008104) in space group Cmcm. That structure has a formation energy of −1.587 eV per atom and 11.9 Å³ per atom, and is listed with 12 atoms in its primitive cell. On its own mesh of k-points, that structure's gap is 1.6 eV in r²SCAN+U (a full calculation may find another magnetic order, and a gap that differs by about 1 eV).", "Occupations of the d shells' natural orbitals, out of 1 for each spin, with U = 2.3 eV on Co and 1 eV on Cr: Co, majority 0.99 × 3, 0.36, 0.35 and minority 0.99, 0.93, 0.78, 0.43, 0.38; Cr, majority 0.96, 0.74, 0.61, 0.43, 0.39 and minority 0.33, 0.32, 0.18, 0.17, 0.10.", "The electrons with a U may settle in several states, and this is the lowest that a search found in this cell.", "It has no gap, as the valence and conduction bands overlap, by at least 0.45 eV.", "The crystal comes out as a metal with its U, which suits insulators: a U favours moments, and an order of charges or orbitals that would open a gap can be missed."]}, "run_times": {"relaxation_and_ground_state": ["The learned potential PET-OMat, first guess at the structure, which DFT may not use (12 atoms): 11 s on 4 vCPUs (AMD EPYC).", "r²SCAN+U single point, 27 runs (12 atoms): from 8 s (45 k-points, spin-polarised, light settings) to 78 s (192 k-points, spin-polarised, light settings) on 4 vCPUs (Intel Xeon), summing to 14 min.", "r²SCAN+U single point, 13 runs (spin-polarised): from 7 s (24 atoms, 96 k-points, light settings) to 2.0 min (24 atoms, 384 k-points) on 16 vCPUs, summing to 8.0 min.", "r²SCAN+U search for the lowest filling of the orbitals, 3 runs (12 atoms, 3×3×3 k-mesh, spin-polarised, light settings): 10 s to 5.2 min each on 4 vCPUs (Intel Xeon), summing to 6.5 min.", "r²SCAN+U single point (12 atoms, 5×5×5 k-mesh, spin-polarised): 51 s on 4 vCPUs (Intel Xeon).", "r²SCAN+U relaxation, 8 runs: from 10 s (12 atoms, 7×7×7 k-mesh, 8 steps) to 1.8 min (24 atoms, 180 k-points, spin-polarised, 9 steps) on 16 vCPUs (Intel Xeon), summing to 7.1 min.", "r²SCAN+U single point with band energies, 4 runs (12 atoms, 768 k-points, spin-polarised): from 8 s (bands at 9 k-points) to 81 s (bands at 576 k-points) on 16 vCPUs, summing to 2.0 min.", "Together these used 6.0 vCPU-hours."]}}